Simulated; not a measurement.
{"formula": "CaMn2Bi2", "space_group": "P2_1/m", "property": "lattice thermal conductivity", "of": {"temperature_K": 600}, "method": {"name": "the phonons' Boltzmann equation with three-phonon, four-phonon and isotope scattering but none by spins, and wave-like tunnelling between branches, on forces from r²SCAN", "program": "The DFT code, phono3py 4.13 and FourPhonon 1.3, with our own scripts for the force constants", "known_error": "In our tests near 300 K, some in PBEsol, crystals that were too anharmonic for this method or had imaginary modes came out at 0.3 to 4 times the measured value."}, "notes": ["The crystal is taken as perfectly ordered, and any mixing of its elements on one kind of site, as in a solid solution, would usually lower the conductivity, and greatly if their masses differ widely.", "The forces are those of the antiferromagnetic state that was calculated, at 0 K. Heat that the spins carry is left out, and so is their scattering of phonons. That scattering would lower the lattice's part, above all where the spins are disordered. In our test at 300 K, MnF₂, MnO and MnTe, and NiO and Fe₂O₃ with a U, came out at 0.7 to 1.4 times their measured conductivities, but Cr₂O₃ at 3.4 times.", "An element's sites are numbered in the order in which the structure lists them.", "Wavevectors q are in the reciprocal axes of the conventional cell.", "The vibrations are calculated without spin–orbit coupling, which can shift them with such heavy atoms.", "The remaining notes are on the crystal's structure and ground state.", "Without spin–orbit coupling, the gap in r²SCAN of a compound of Pb, Bi or Po can be far wider than the real one, as it is in PbTe and Bi₂Te₃.", "With spin–orbit coupling a gap in r²SCAN is usually too narrow, so it needn't be nearer the real one than the gap without.", "r²SCAN can choose the wrong magnetic order, or give one to a crystal that really has none."], "caution": "Some of these results are doubtful; see the notes after them.", "values": {"conductivity_W_per_m_K": null}, "structure": {"cell": {"a": 7.609, "b": 4.389, "c": 7.949, "beta": 93.73}, "sites": [["Ca", "2e", 0.0162, 0.25, 0.2475], ["Mn", "2e", 0.4961, 0.25, 0.1825], ["Mn", "2e", 0.6205, 0.25, 0.579], ["Bi", "2e", 0.2603, 0.25, 0.6115], ["Bi", "2e", 0.7373, 0.25, 0.9193]], "relaxed_in": "r²SCAN", "starting_structure": "a calculated one from the Open Quantum Materials Database"}, "ground_state": {"method": "r²SCAN", "program": "dft", "energy_above_hull_meV_per_atom": 33, "magnetic_order": "antiferromagnetic"}, "notes_on_the_results": {"notes": ["The conductivity isn't settled, since in displacements as large as thermal motion's at 600 K the cubic forces are 34.1% of the harmonic ones, and we trust force constants of the lattice at rest only up to 30%. Its phonons' widths are on average 7.2% of their frequencies. The fitted force constants give no imaginary phonon.", "The solution itself came to 0.57 W/(m K), as a mean over directions. That and the figures below may be far off, and count as no values. In our tests, crystals that were too anharmonic mostly came out at 0.4 to 0.9 times their measured conductivities, but CuI at 4 times. The force constants were fitted to the forces in 142 randomly displaced supercells, without the long-range forces of Born charges, for which the crystal's gap in r²SCAN is too narrow.", "By direction, the solution came to 0.55 W/(m K) along a, 0.63 along b and 0.54 along c.", "The heat capacity is 1.55 MJ/(m³ K). In displacements as large as classical thermal motion's, the cubic forces are 34% of the harmonic ones. The strongest bonds set that figure, which says little of a loosely held atom. Over all the modes, most of which carry little heat, the phonons' widths are on average 7.2% of their frequencies, and would be 4.5% without four-phonon scattering. Four-phonon collisions make 27% of the scattering of those that carry the heat.", "Half of the heat is carried by phonons below 30 cm⁻¹, and nine tenths below 58, in a spectrum that reaches 199 and whose widest gap runs from 95 to 106. Half is carried by free paths of over 7.5 nm, in modes that hold 1.1% of the heat capacity. Half is carried by phonons that are faster than 1.6 km/s, and half by those that live longer than 4.2 ps. These medians follow whichever modes still carry the heat, so more scattering can raise them.", "By frequency, in steps of 10 cm⁻¹ from zero, the shares of the heat are 4, 24, 22, 22, 13, 7, 2, 1, 1 and 0%, with 5% above 100. By branch, counted from the lowest at each wavevector, the first 6 carry 18, 32, 25, 7, 2 and 2%, and the other 24 together 13%.", "These are the 8 modes with the largest shares of the heat on this mesh of 945 wavevectors, each with its number of equivalent wavevectors, its frequency, speed and lifetime, and their joint share: branch 3 at q = (1/9, 0, 0), ×2, 15 cm⁻¹, 3.1 km/s, 24 ps, 2.9%; branch 3 at q = (0, 0, 1/7), ×2, 18 cm⁻¹, 3.1 km/s, 15 ps, 2.3%; branch 2 at q = (1/9, 1/15, 0), ×4, 13 cm⁻¹, 2.2 km/s, 20 ps, 2.2%; branch 3 at q = (0, 1/15, 0), ×2, 16 cm⁻¹, 3.1 km/s, 16 ps, 2.1%; branch 3 at q = (0, 1/15, 1/7), ×4, 23 cm⁻¹, 2.9 km/s, 9.4 ps, 2.0%; branch 3 at q = (1/9, 0, −1/7), ×2, 22 cm⁻¹, 2.9 km/s, 14 ps, 1.6%; branch 2 at q = (0, 1/15, 0), ×2, 9 cm⁻¹, 1.9 km/s, 29 ps, 1.3%; branch 2 at q = (1/9, 1/15, 1/7), ×4, 17 cm⁻¹, 2.3 km/s, 10 ps, 1.2%. The modes nearest Γ also stand for the longer waves that the mesh misses, so their shares, and those of the lowest frequencies, depend on the mesh. The four-phonon rates are sampled at random, so the lifetime and share of a mode that is scattered mostly that way can be far off.", "It would be 35% higher without four-phonon scattering, the same with one isotope of each element, and 2% lower by relaxation times, which treat every collision as resisting the flow. Tunnelling between modes gives 23% of it, or 0.13 W/(m K), which is left out of the shares of the heat above. Our own correction for the longest sound waves, which phono3py's mesh samples poorly, gives 9% of the conductivity. In grains of 100 nm, whose walls scatter every phonon, it is 0.51 W/(m K), or 89% as much. That includes 0.13 W/(m K) of tunnelling, which was calculated again with the walls' scattering added to the modes' widths. Of the heat in those grains, tunnelling aside, half is carried below 32 cm⁻¹ and nine tenths below 60, and the lowest three branches carry 72%. With tunnelling, the conductivity within such a grain is 0.48 W/(m K) along a, 0.57 along b and 0.49 along c. Tunnelling isn't calculated again for the mean values without four-phonon scattering and with one isotope of each element, but is held at 0.13 W/(m K).", "By the fitted force constants, the lowest optical mode at Γ is 37 cm⁻¹, moving the atoms mostly along b, with 77% of its kinetic energy on Bi (75% on Bi2) and 19% on Mn (19% on Mn1); and the lowest mode of the waves that double the cell, at q = (1/2, 0, 0), is 15 cm⁻¹, moving the atoms mostly along b, with 77% of its kinetic energy on Bi (46% on Bi2 and 31% on Bi1) and 15% on Mn. Under 40 cm⁻¹ the fit can be off by tens of cm⁻¹, and can hide a weak instability. A mode can be low because its atoms are heavy, so these shares needn't show which atom is held most loosely.", "At 600 K its phonons are strongly damped. Heat then also shifts their frequencies, which is left out, and can change the value by a third or more.", "A separate calculation of its harmonic spectrum, by frozen waves, found no imaginary mode at its own wavevectors.", "The remaining notes are on the crystal's structure and ground state.", "The crystal lies 33 meV per atom above another structure of this formula, one from the Materials Project in space group P-3m1."]}, "run_times": {"this_property": ["Drawing of randomly displaced supercells: 1 s on 4 vCPUs (AMD EPYC).", "r²SCAN single point, 146 runs (spin-polarised): from 37 s (30 atoms, 3×3×3 k-mesh) to 3.3 min (50 atoms, 36 k-points) on 16 vCPUs, summing to 3.7 h.", "phono3py and FourPhonon, phonon Boltzmann transport with three-phonon scattering and randomly sampled four-phonon processes, after a fit of force constants to given forces (10 atoms, 945 three-phonon q-points): 5.7 min on 16 vCPUs (Intel Xeon).", "Together these used 60 vCPU-hours."]}}